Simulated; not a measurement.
{"formula": "InN", "space_group": "P6_3mc", "property": "relaxed structure and ground state", "method": {"name": "PBE0", "program": "dft", "in_general": "The crystal is relaxed with density functional theory in a plane-wave PAW code, using PBE0, a hybrid functional with a quarter of exact exchange, with spin. DFT starts from a learned potential's guess (PET-MAD or PET-OMat) where that lies near the starting structure, and from the starting structure too where the guess goes far. A few collinear magnetic orders are tried wherever a moment survives, and the relaxation keeps the starting symmetry unless such an order lowers it. All this is at 0 K, for perfectly ordered crystals, without zero-point energy, spin–orbit coupling, a Hubbard U or long-range dispersion forces. Here r²SCAN relaxes each crystal first and searches its magnetic orders. PBE0 then relaxes it again on a coarser k-mesh, and its energy is corrected to the usual mesh by the change that r²SCAN shows between the two. In HSE06, where we tested it, that leaves an error of about 2 meV per atom in an insulator, and up to 20 in a metal. Where both functionals give a crystal no moments and a gap of over 0.15 eV, and r²SCAN shows that the coarser mesh displaces its structure, that is corrected in the same way.", "caveats": ["PBE0 is meant for wide gaps. In our tests, those that it put under 5 eV were 0.5 eV too wide on average, though ZnO's and AgCl's were a little too narrow."]}, "structure": {"cell": {"a": 3.536, "c": 5.7}, "sites": [["In", "2b", "1/3", "2/3", 0], ["N", "2b", "1/3", "2/3", 0.3796]], "relaxed_in": "PBE0", "starting_structure": "a measured one from the Crystallography Open Database", "before_relaxation": {"space_group": "P6_3mc", "cell": {"a": 3.533, "c": 5.693}, "sites": [["In", "2b", "1/3", "2/3", 0], ["N", "2b", "1/3", "2/3", 0.375]]}}, "values": {"volume_Å3_per_atom": 15.43, "density_g_per_cm3": 6.93, "formation_energy_eV_per_atom": 0.048, "band_gap_eV": 1.3, "least_direct_gap_eV": 1.3, "magnetic_order": "none"}, "measured": ["Measured at an unlisted temperature: a = 3.533 Å and c = 5.693 Å (Juza and Hahn, Zeitschrift für anorganische und allgemeine Chemie, 1938; COD 1010169). Cells that old were often given in kX units, and so may be 0.2% too short. The relaxed volume is 0.3% larger. In the measured cell, the relaxed fractional coordinates put every atom within 0.02 Å of its measured place."], "notes_on_the_results": {"notes": ["Relaxed InN: space group P6_3mc, 4 atoms in the primitive cell, 15.43 Å³ per atom, 6.93 g/cm³", "Neighbours: In has 4 N (3 at 2.15 and 1 at 2.16 Å) [InN₄ tetrahedron]. N has 4 In (3 at 2.15 and 1 at 2.16 Å). The shortest In–In distance is 3.51 Å.", "Formation energy: 0.048 eV per atom, from tetragonal In (space group I4/mmm) and N₂ molecules.", "Magnetism: no moments.", "r²SCAN had relaxed the crystal to 15.59 Å³ per atom.", "Band gap (PBE0): 1.30 eV, direct, at Γ. On this structure r²SCAN's gap is 0.09 eV, and direct. PBE0 is meant for wide gaps. In our tests, those that it put under 5 eV were 0.5 eV too wide on average, though ZnO's and AgCl's were a little too narrow."]}, "run_times": {"this_calculation": ["r²SCAN single point, 5 runs (4 atoms): from 2 s (600 k-points, light settings) to 12 s (4,332 k-points) on 4 vCPUs (Intel Xeon), summing to 27 s.", "r²SCAN relaxation (4 atoms, 847 k-points, 4 steps): 13 s on 4 vCPUs (Intel Xeon).", "r²SCAN relaxation (4 atoms, 4,332 k-points, 2 steps): 10 s on 16 vCPUs (Intel Xeon).", "PBE0 relaxation (4 atoms, 486 k-points, 4 steps): 2.1 min on 16 vCPUs (Intel Xeon).", "r²SCAN single point with band energies, 2 runs (4 atoms, 847 k-points): 4 s (bands at 3 k-points) and 9 s (bands at 300 k-points) on 4 vCPUs (Intel Xeon).", "PBE0 single point (4 atoms, 320 k-points): 15 s on 16 vCPUs (Intel Xeon).", "Together these used 43 vCPU-minutes."]}}